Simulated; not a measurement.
{"formula": "Mg3Au2Ga4", "space_group": "C2/m", "property": "orbital make-up of the electronic states", "method": {"name": "r²SCAN, with Löwdin's projections of the states", "program": "our DFT code", "known_error": "In our tests on 61 crystals, our DFT code and VASP agreed within 0.05 eV on a centre and 1 point on a share nine times in ten, but another choice of orbitals often changes a share by 10 to 60% of itself, and typically moves a centre by 0.1 eV, or by 0.3 for an early metal's d and 0.7 for a metal's p."}, "notes": ["Our DFT code projects the states on free atoms' orbitals, made orthogonal by Löwdin's method, and our own script averages over energy, so counts and shares are approximate.", "A shell's centre is the mean energy of the middle 80% of its filled states, over all its element's atoms, and its marks are the means around their 10% and 90% points. Its count includes its share of the bonds, so a formally empty shell has one too.", "Energies are from the Fermi level, and states are counted down to −12 eV, or −17 for Ga 4s and Ga 4p. A shell may have gaps between its marks, so its centre is a mean and needn't be a level. Weight in a distant band can pull a mark far out, and the centre too.", "Densities of states are of both spins, and are converged to about 5%, except beside narrow peaks and in dips. Those at the Fermi level are averaged over about 0.1 eV, so beside a steep edge they take in its tail.", "The rest of the states lies in shells that aren't named, such as most elements' outer s, or in no orbital, as between the atoms. Most metals' empty p shells aren't projected on, so their neighbours' counts and shares take in part of that weight.", "These states are calculated without spin–orbit coupling, which would split Au 5d."], "structure": {"cell": {"a": 10.324, "b": 4.218, "c": 8.436, "beta": 115.58}, "sites": [["Mg", "2a", 0, 0, 0], ["Mg", "4i", 0.3111, 0, 0.3703], ["Au", "4i", 0.3975, 0, 0.7352], ["Ga", "4i", 0.0077, 0, 0.3543], ["Ga", "4i", 0.2522, 0, 0.9168]], "relaxed_in": "r²SCAN", "starting_structure": "a calculated one from the Alexandria database"}, "values": {"filled_shells": {"Au 5d": {"electrons_per_atom": 9.7, "centre_eV": -5.38, "lower_mark_eV": -6.3, "upper_mark_eV": -4.2}, "Ga 4s": {"electrons_per_atom": 1.3, "centre_eV": -6.73, "lower_mark_eV": -9.7, "upper_mark_eV": -2.0}, "Ga 4p": {"electrons_per_atom": 2.7, "centre_eV": -3.44, "lower_mark_eV": -7.7, "upper_mark_eV": -0.6}}, "states_at_the_fermi_level_per_eV_per_atom": 0.29, "mean_states_per_eV_per_atom_in_ranges_from_the_fermi_level": {"−1.5 to 0 eV": 0.33, "−0.3 to 0 eV": 0.32, "0 to 0.3 eV": 0.27, "0 to 1.5 eV": 0.27}, "shares_at_the_fermi_level_percent": {"Ga 4p": 66, "Ga 4s": 7, "Au 5d": 5, "the rest": 22}, "states_at_the_fermi_level_per_eV_per_atom_of_its_element": {"Au 5d": 0.062, "Ga 4s": 0.046, "Ga 4p": 0.43}}, "ground_state": {"method": "r²SCAN", "program": "our DFT code", "energy_above_hull_meV_per_atom": 22, "magnetic_order": "none"}, "notes_on_the_results": {"notes": ["Within 1.5 eV of the Fermi level the density of states, per eV and atom and averaged over about 0.1 eV, is highest (0.34) at −0.35 eV. Within 1.5 eV of the Fermi level it is lowest (0.24) at +0.60 eV."]}, "run_times": {"this_property": ["Our DFT code, r²SCAN single point with density of states (9 atoms, 10×10×10 k-mesh, 18×18×18 k-mesh for the density of states): 70 s on 16 vCPUs (AMD EPYC)."]}}